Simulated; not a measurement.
{"formula": "Y12Co5Bi", "space_group": "Immm", "property": "electric field gradients and quadrupole couplings", "method": {"name": "r²SCAN", "program": "dft", "known_error": "In our tests on 74 crystals, none a known magnet or with a U, 83 quadrupole couplings lay typically 10% from the measured ones, but small ones can be far off, and in four salts with nearly degenerate d orbitals Fe's Mössbauer splittings were mostly 1.6 to 3 times too large."}, "notes": ["The gradients are for atoms at rest. Vzz is the tensor's principal value of largest size. A coupling is the size of eQVzz/h, for the isotope's tabulated quadrupole moment Q (Stone, IAEA, INDC(NDS)-0833, 2021, and for Bi arXiv:2503.19488). A site's number counts its element's sites in the structure's order. The gradients are calculated with harder PAW data than usual, which can change the gradients at elements other than Bi by about a tenth.", "Spin–orbit coupling is left out, which can move the gradients at and beside Bi. In our tests it moved some heavy elements' by next to nothing, and Bi's in Bi₂Se₃ by over half.", "The gradients are those of the magnetic state, whose order, uneven filling of the orbitals or slight distortion can give a site a gradient or an asymmetry that the structure's symmetry forbids. Where it makes a site's atoms differ, the largest is given. An NQR line leaves out the hyperfine field of that order, which would split it.", "The remaining notes are on the crystal's structure and ground state.", "r²SCAN can give a metal moments that are too large, or that the real one lacks, and can choose the wrong order."], "caution": "Some of these results are doubtful; see the notes after them.", "values": {"sites": {"Y1": {"Vzz_1e21_V_per_m2": -4.56, "asymmetry": 0.49}, "Y2": {"Vzz_1e21_V_per_m2": -4.0, "asymmetry": 0.28}, "Y3": {"Vzz_1e21_V_per_m2": -7.2, "asymmetry": 0.28}, "Co1": {"Vzz_1e21_V_per_m2": -4.34, "asymmetry": 0.04, "isotope": "59Co", "quadrupole_coupling_size_MHz": 44.0, "highest_NQR_line_MHz": 9.44}, "Co2": {"Vzz_1e21_V_per_m2": -4.18, "asymmetry": 0.34, "isotope": "59Co", "quadrupole_coupling_size_MHz": 42.4, "highest_NQR_line_MHz": 8.98}, "Co3": {"Vzz_1e21_V_per_m2": -6.22, "asymmetry": 0.88, "isotope": "59Co", "quadrupole_coupling_size_MHz": 63.2, "highest_NQR_line_MHz": 12.4}, "Bi": {"Vzz_1e21_V_per_m2": 7.17, "asymmetry": 0.34, "Vzz_axis": "along b", "isotope": "209Bi", "quadrupole_coupling_size_MHz": 73.2, "highest_NQR_line_MHz": 12.1}}}, "structure": {"cell": {"a": 9.475, "b": 9.584, "c": 9.963}, "sites": [["Y", "8l", 0, 0.1984, 0.2086], ["Y", "8m", 0.3068, 0, 0.3119], ["Y", "8n", 0.2877, 0.1815, 0], ["Co", "2a", 0, 0, 0], ["Co", "4g", 0, 0.3829, 0], ["Co", "4j", 0.5, 0, 0.1085], ["Bi", "2c", 0.5, 0.5, 0]], "relaxed_in": "r²SCAN", "starting_structure": "a calculated one from the Materials Project"}, "ground_state": {"method": "r²SCAN", "program": "dft", "energy_above_hull_meV_per_atom": 0, "magnetic_order": "antiferromagnetic", "kind_of_order_is_decided_in_this_method": false}, "notes_on_the_results": {"notes": ["By Löwdin's projections, Bi's p orbital along the axis of Vzz holds 1.33 electrons, and the two across it 1.32 each on average. These counts move charge from anions to cations, so they compare only between sites with like neighbours, and to about 0.03 electron. In our tests an imbalance of under 0.2 electron followed the gradient poorly.", "At Y1, Y2, Y3, Co1, Co2 and Co3, a coarser mesh of k-points may change the gradient by up to a quarter, or by 0.04 × 10²¹ V/m² where it is small.", "Where the asymmetry is near 1, Vzz's sign and axis say little.", "The remaining notes are on the crystal's structure and ground state.", "The magnetic order is undecided, since the lowest states are too close to rank with confidence."]}, "run_times": {"this_property": ["r²SCAN single point with electric field gradients, 2 runs (36 atoms, spin-polarised, 800 eV cutoff): 5.0 min (54 k-points) and 12 min (108 k-points) on 16 vCPUs.", "r²SCAN single point (36 atoms, 96 k-points, spin-polarised): 7.4 min on 16 vCPUs (Intel Xeon).", "Together these used 6.6 vCPU-hours."]}}